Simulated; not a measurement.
{"material": "P6/mmm YSi₂(10-10) on Pnma SrRuO₃(010)", "family": "joints between two conductors", "design": {"substrate": "SrRuO3", "film": "YSi2 P6/mmm", "fit": 1}, "method": "One abrupt interface between two stoichiometric slabs in vacuum, at 0 K, with the film strained to the substrate. Indices are on the axes of each space group's standard setting. Each crystal was relaxed beforehand in r²SCAN+rVV10 in VASP. The learned potential PET-MAD ranked its faces and endings, and with D3 chose the arrangement, and but for magnetic metals and some other magnets set the film's thinning and inner displacements and each slab's far face, which DFT holds as they are. r²SCAN+rVV10 in our DFT code (PAW, 480 eV, dipole correction) relaxed up to 6 Å on each side of the interface, and the same atoms of each slab alone, for up to three pairs of endings. The values are those of the pair with the highest work of separation less the cost of its two cuts, which is the potential's less what the bare slabs gain in DFT.", "check_against_measurements": {"summary": "The works were compared with published values for 30 pairs. The 6 pairs of solid elements, whose values rest on estimated surface energies, were 0.27 J/m² off (root mean square), but the 24 of a metal on a carbide, nitride or boride, mostly measured as liquid drops and then raised by 28% (the median by which the solid metals' calculated surface energies exceed their liquids' measured surface tensions), were 1.3 J/m² too high on average, and their differences hardly beat predicting none (1.15 against 1.26 J/m²). The work functions of 41 faces, nearly all of elements, were 0.31 eV off, and 0.11 eV too low on average. Works between other compounds, and the distance, are unchecked. About a fifth of the library was added after this comparison: most of its magnets, ordered alloys and semimetals, every crystal of over 24 atoms, and those with Pr, Nd or a noble gas.", "properties": {"work of separation": {"bar": "missed, with an error in a change of 1.18 J/m², against a bar of 0.45 and 1.44 for predicting no change", "least_change_taken_as_resolved": "1.45 J/m²"}, "contact potential": {"bar": "missed, with an error in a change of 0.41 eV, against a bar of 0.30 and 0.82 for predicting no change", "least_change_taken_as_resolved": "0.45 eV"}}}, "warnings": ["Nothing tests how far the two crystals would react in time, or whether this interface could be grown. Other faces, endings or oxygen contents can give very different values."], "substrate": {"formula": "SrRuO3", "space_group": "Pnma", "lattice_lengths_A": [5.531, 7.848, 5.568], "face": "(010)", "cells_in_the_ending": 1, "outer_planes_before_relaxing": "Ru₂O₂, O₂ at 0.5 Å, Sr₂O₂ at 2.2 Å", "on_the_relaxed_bare_face": "each element's outermost atom lies at a depth of 0.0 Å for O, 0.3 Å for Ru and 2.1 Å for Sr", "bare_work_function_eV": 4.78}, "film": {"formula": "YSi2", "space_group": "P6/mmm", "lattice_lengths_A": [4.067, 4.067, 3.975], "face": "(10-10)", "cells_in_the_ending": 1, "outer_planes_before_relaxing": "Si, Y at 1.2 Å, Si at 2.3 Å", "on_the_relaxed_bare_face": "each element's outermost atom lies at a depth of 0.0 Å for Si and 1.1 Å for Y", "note": "The lattice lengths are the unstrained crystal's, and the bare levels the strained film's.", "bare_work_function_eV": 4.51}, "fit": "2 cells of YSi₂(10-10) on 1 of SrRuO₃(010), with [1-21-3] along [100], in 30.8 Å² and 54 atoms; the film is strained by −1.2% and −3.5% in the plane and +3.5% along its normal", "values": {"work_of_separation_J_per_m2": 3.28, "shortest_distance_across_A": 1.73, "contact_potential_eV": -0.26}, "standard_errors": {}, "definitions": {"work_of_separation_J_per_m2": "The energy to part the interface into two relaxed slabs, with the film still strained.", "shortest_distance_across_A": "The shortest distance between an atom of the substrate and one of the film.", "contact_potential_eV": "The film's work function less the substrate's, on the bare faces that join."}, "search": ["the learned potential PET-MAD, with D3's dispersion, relaxed 32 placings of 2 pairs of endings, and has a work of separation of 3.00 J/m² for this one", "SrRuO₃ ends, before relaxing and in one cell of its face, in Ru₂O₂, O₂ at 0.5 Å, Sr₂O₂ at 2.2 Å", "YSi₂ ends, before relaxing and in one cell of its face, in Si, Y at 1.2 Å, Si at 2.3 Å", "in the search, ferromagnetic SrRuO₃ kept its bulk's structure throughout"], "other_endings": [], "bonding": "shortest distance across 1.73 Å (Si–O, the film's atom first); contacts within 1.17 times their covalent radii and 0.7 Å of both atoms' shortest: Si–O 6.5 per nm² at 1.73–1.78 Å, Y–O 3.2 per nm² at 2.18 Å, Si–Ru 6.5 per nm² at 2.39–2.42 Å", "structure": {"cell_A": [[5.532, 0.0, 0.0], [0.0, 5.568, 0.0], [0.0, 0.0, 38.4]], "symbols": "Sr Sr O O O O Ru Ru O O Sr Sr O O O O Ru Ru O O Sr Sr O O O O Ru Ru O O Si Y Si Si Y Si Si Y Si Si Y Si Si Y Si Si Y Si Si Y Si Si Y Si", "substrate_atoms": 30, "positions_from_the_learned_potential_A": [[5.41, 2.77, 6.88], [2.64, 0.02, 6.88], [2.79, 3.09, 6.88], [0.02, 5.26, 6.88], [3.99, 1.23, 8.62], [1.22, 1.55, 8.62], [0.0, 0.0, 8.84], [2.77, 2.78, 8.84], [1.54, 4.34, 9.07], [4.31, 4.01, 9.07], [0.12, 2.8, 10.81], [2.89, 5.55, 10.81], [2.75, 2.48, 10.81], [5.51, 0.31, 10.81], [4.31, 4.01, 12.54], [1.54, 4.34, 12.54], [2.77, 2.78, 12.77], [0.0, 0.0, 12.77], [1.22, 1.55, 12.99], [3.99, 1.23, 12.99], [5.41, 2.77, 14.73], [2.64, 0.02, 14.73], [2.79, 3.09, 14.73], [0.02, 5.26, 14.73], [3.99, 1.23, 16.47], [1.22, 1.55, 16.47], [0.0, 0.0, 16.69], [2.77, 2.78, 16.69], [1.54, 4.34, 16.92], [4.31, 4.01, 16.92], [2.85, 5.55, 31.52], [2.85, 2.77, 30.4], [0.09, 2.77, 29.23], [1.47, 1.36, 27.96], [1.47, 4.15, 26.74], [1.46, 1.36, 25.63], [2.85, 5.54, 24.36], [2.85, 2.76, 23.22], [0.1, 2.75, 22.02], [1.43, 1.39, 20.66], [1.39, 4.27, 19.18], [1.26, 1.54, 18.2], [0.08, 2.77, 31.52], [0.09, 5.55, 30.4], [2.86, 5.55, 29.23], [4.23, 4.15, 27.96], [4.23, 1.36, 26.74], [4.23, 4.15, 25.63], [0.08, 2.76, 24.36], [0.08, 5.54, 23.23], [2.81, 5.57, 21.97], [4.25, 4.15, 20.8], [4.11, 1.45, 19.36], [4.09, 4.32, 18.51]], "relaxed_positions_A": [[5.41, 2.77, 6.88], [2.64, 0.02, 6.88], [2.79, 3.09, 6.88], [0.02, 5.26, 6.88], [3.99, 1.23, 8.62], [1.22, 1.55, 8.62], [0.0, 0.0, 8.84], [2.77, 2.78, 8.84], [1.54, 4.34, 9.07], [4.31, 4.01, 9.07], [0.12, 2.8, 10.81], [2.89, 5.55, 10.81], [2.75, 2.48, 10.81], [5.51, 0.31, 10.81], [4.32, 4.0, 12.56], [1.54, 4.33, 12.5], [2.75, 2.77, 12.78], [0.0, -0.0, 12.78], [1.2, 1.57, 12.93], [3.96, 1.2, 12.99], [5.42, 2.77, 14.69], [2.66, -0.03, 14.79], [2.68, 3.05, 14.69], [0.1, 5.31, 14.69], [4.03, 1.3, 16.37], [1.22, 1.58, 16.49], [-0.05, 0.07, 16.87], [2.79, 2.77, 16.86], [1.58, 4.41, 17.08], [4.32, 4.04, 16.58], [2.8, 5.6, 31.52], [2.8, 2.82, 30.41], [0.04, 2.82, 29.23], [1.42, 1.41, 27.96], [1.42, 4.2, 26.74], [1.41, 1.41, 25.63], [2.8, 5.59, 24.36], [2.8, 2.81, 23.21], [0.03, 2.82, 21.99], [1.41, 1.44, 20.66], [1.45, 4.27, 19.25], [1.3, 1.52, 18.26], [0.03, 2.81, 31.52], [0.04, 5.6, 30.41], [2.81, 5.6, 29.23], [4.18, 4.2, 27.96], [4.18, 1.41, 26.74], [4.18, 4.2, 25.63], [0.03, 2.81, 24.36], [0.03, 5.59, 23.21], [2.77, 5.59, 21.97], [4.19, 4.21, 20.69], [4.14, 1.4, 19.43], [4.24, 4.13, 18.31]], "largest_force_eV_per_A": 0.017}, "run_times": ["structure search with the learned potential PET-MAD and D3 (54 atoms): 125 s on 16 vCPUs (AMD EPYC).", "r²SCAN+rVV10 relaxation of a slab in our DFT code, 3 runs (24 to 54 atoms): 17 to 372 s each on 16 vCPUs (AMD EPYC).", "r²SCAN+rVV10 single point of a slab in our DFT code, 3 runs (24 to 54 atoms): 22 to 113 s each on 16 vCPUs (AMD EPYC, Intel Xeon)."]}